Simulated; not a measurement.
{"material": "amorphous As₁₉Si₁₈Se₄₅Te₁₈", "nominal_atomic_percent": {"As": 19.0, "Se": 45.0, "Si": 18.0, "Te": 18.0}, "how_its_cells_were_made": "A learned potential (a NEP) cooled 6 melts of about 100 atoms (starting temperature 1200 K) at 0.7 K/ps, under 0.3 GPa, and another, PET-MAD, annealed them. VASP, in r²SCAN+rVV10 without spin, then relaxed each glass's atoms and volume at 0 K. The melts were cooled under a load, which was chosen to bring six trial glasses near their measured densities. So fast a quench leaves more disorder than a real glass has, and the composition may really crystallise or unmix.", "cell": "Number 5 of 6. One cell's values scatter about the glass's.", "atoms_in_the_cell": {"As": 18, "Se": 44, "Si": 18, "Te": 18}, "structure": {"method": "A learned potential's quench, last relaxed in r²SCAN+rVV10 by our DFT code.", "cubic_cell_side_angstrom": 14.569, "positions_angstrom": {"As": [[0.21, 5.22, 2.03], [3.63, 6.74, 7.63], [1.49, 4.27, 5.38], [3.18, 2.7, 4.45], [13.23, 7.01, 2.97], [3.87, 2.61, 8.19], [2.59, 6.5, 5.37], [4.09, 13.32, 4.0], [13.32, 10.31, 2.46], [5.92, 2.76, 11.34], [10.09, 0.47, 4.29], [7.96, 8.86, 3.59], [3.38, 9.88, 5.08], [7.18, 11.78, 13.11], [3.85, 1.36, 13.68], [5.77, 7.72, 3.32], [9.57, 12.26, 7.4], [11.17, 1.26, 2.16]], "Se": [[12.9, 2.59, 12.46], [0.88, 8.03, 10.71], [9.4, 5.72, 8.12], [9.63, 6.63, 11.47], [12.49, 6.02, 13.6], [9.63, 2.91, 10.64], [11.92, 10.51, 0.43], [11.03, 6.34, 2.38], [3.75, 4.01, 2.49], [6.32, 13.6, 11.7], [3.64, 10.75, 10.8], [6.16, 14.01, 5.15], [6.08, 11.94, 8.28], [4.25, 7.12, 12.15], [3.64, 2.91, 10.58], [5.71, 10.15, 5.23], [1.05, 0.15, 11.13], [6.01, 7.26, 7.39], [8.32, 0.63, 14.09], [6.75, 5.9, 1.88], [13.23, 3.44, 1.76], [9.45, 12.87, 9.74], [5.13, 3.41, 13.57], [5.98, 4.39, 5.36], [9.61, 11.93, 12.97], [4.44, 0.57, 1.36], [12.71, 1.63, 9.13], [0.4, 11.43, 9.38], [1.63, 1.93, 14.52], [12.76, 5.3, 9.78], [2.77, 12.17, 5.67], [8.91, 12.47, 2.03], [9.72, 3.96, 14.49], [4.15, 9.75, 14.45], [11.78, 14.25, 0.45], [0.56, 11.21, 12.89], [8.61, 8.84, 1.26], [6.92, 0.78, 8.49], [1.35, 4.99, 12.76], [12.42, 13.39, 11.58], [1.16, 8.06, 14.45], [6.47, 4.88, 10.31], [1.33, 1.32, 3.67], [8.81, 6.97, 4.96]], "Si": [[5.94, 4.2, 3.07], [9.19, 2.06, 1.08], [8.74, 4.95, 10.19], [0.07, 6.04, 14.37], [7.24, 13.37, 9.64], [5.52, 13.95, 7.32], [2.0, 7.15, 12.52], [10.12, 10.48, 1.81], [2.15, 0.52, 1.69], [13.43, 0.82, 11.13], [4.67, 9.37, 12.3], [9.69, 13.45, 0.12], [11.65, 4.83, 0.81], [14.55, 12.7, 11.26], [6.58, 6.6, 5.29], [11.91, 3.27, 10.5], [1.43, 10.22, 11.03], [10.9, 6.65, 9.57]], "Te": [[12.13, 12.55, 7.08], [11.22, 10.0, 4.04], [1.42, 3.5, 7.86], [12.41, 0.41, 5.6], [7.1, 9.62, 11.64], [11.82, 8.9, 8.86], [0.48, 7.61, 6.57], [13.81, 12.68, 3.42], [3.14, 0.12, 7.67], [9.51, 9.64, 7.49], [7.37, 2.07, 2.87], [12.79, 6.21, 5.42], [4.27, 12.37, 0.12], [9.79, 3.06, 4.7], [12.37, 3.31, 5.99], [5.2, 11.3, 2.75], [2.86, 9.26, 7.63], [1.49, 12.66, 1.63]]}}, "density": {"method": "The volume that VASP's r²SCAN+rVV10 gave after the learned potential's quench.", "known_error": "It was about 4% under the measured density in 32 chalcogenide glasses and films.", "g_per_cm3": 4.09}, "thermal_conductivity": {"method": "Calculated by the harmonic theory of Allen and Feldman, in r²SCAN+rVV10 without spin, by our plane-wave PAW DFT code. That relaxed the cell's atoms again at its volume, to 0.003 eV/Å, and found its force constants by perturbation theory, at 300 eV and Γ. They were interpolated to 4×4×4 wavevectors, with the long-ranged forces of the Born charges. A mode's diffusivity sums its couplings to the others by the heat flux, and we gave that sum's delta function a Gaussian's standard deviation of 0.43 meV, which is four spacings of the lower half of the modes. The modes have Bose–Einstein statistics, and the structure is frozen at every temperature. Anharmonicity, the long free paths of sound waves, any electrons' heat and a film's interfaces are left out.", "known_error": "It usually reads low, and it failed its check on changes. For about 35 chalcogenide glasses and films at room temperature, it gave a median of about 0.75 of the measured value, and 0.6 to 1.15 for eight in ten. Most bulk selenides read about 0.7, as did Ge₂Sb₂Te₅, the best-measured film, while one laboratory's films and two Te-rich glasses mostly read high. It followed the changes among bulk Ge–Ga–Se glasses, but among like tellurides it did worse than assuming none. Other temperatures are unchecked, and many such glasses soften or crystallise below 600 K.", "at_300_k_w_per_m_k": 0.133, "along_x_y_and_z_at_300_k_w_per_m_k": [0.12, 0.163, 0.115], "by_temperature_w_per_m_k": {"100 K": 0.117, "150 K": 0.125, "200 K": 0.129, "250 K": 0.131, "300 K": 0.133, "400 K": 0.134, "500 K": 0.135, "600 K": 0.136}}, "dielectric_response": {"method": "Perturbation theory in r²SCAN+rVV10 by our DFT code, on one shifted k-point, with the ions' part from the harmonic modes at Γ. One soft mode can dominate that part in a cell.", "known_error": "These weren't checked against measurements, and defect levels in a quenched cell's gap can inflate them. In 99 chalcogenide cells the electronic constant was a median 6% above that of a method in VASP, and the static one 9%. In this cell, the program warned that the k-points may be too few for this response.", "electronic_dielectric_constant": 7.64, "static_dielectric_constant": 11.9, "mean_born_charges_e": {"As": 0.98, "Se": -1.24, "Si": 2.3, "Te": -0.24}}, "run_times": ["r²SCAN+rVV10 relaxation, perturbation theory with a field and Allen–Feldman sums in our DFT code (98 atoms): 974 s on 16 vCPUs (AMD EPYC)."]}